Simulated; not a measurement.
{"formula": "Sr3Mn2GaO9", "space_group": "P-3m1", "property": "Bader charges", "method": {"name": "r²SCAN+U (U = 1.7 eV on Mn), with Bader's analysis of the density", "program": "our DFT code", "known_error": "In our tests on over 100 crystals, our DFT code's and VASP's mean charges of an element differed by 0.01 e in the median, and by about 0.3 e at most, in perchlorates, where our DFT code's match a calculation with all the electrons."}, "notes": ["Sites are numbered by element in the order of the structure's list, and are given only where an element's atoms differ by 0.05 e or more.", "A Bader charge is not an oxidation state: in a salt it's usually smaller, and in an alloy it also counts how the atoms share the space.", "Our own script averages the atoms' charges, and gives any maximum of the density on a bond between two like atoms of a non-metal or metalloid to those atoms.", "Electrons between the atoms, as in an electride, count as an atom's unless the density has a maximum there.", "The remaining notes are on the crystal's structure and ground state.", "r²SCAN+U can choose the wrong magnetic order, or give one to a crystal that really has none."], "caution": "The crystal's structure or ground state is in some doubt; see the notes after the results.", "structure": {"cell": {"a": 5.424, "c": 6.65}, "sites": [["Sr", "1a", 0, 0, 0], ["Sr", "2d", "1/3", "2/3", 0.3326], ["Mn", "2d", "1/3", "2/3", 0.8304], ["Ga", "1b", 0, 0, 0.5], ["O", "3e", 0.5, 0, 0], ["O", "6i", 0.1698, 0.8302, 0.6715]], "relaxed_in": "r²SCAN+U (U = 1.7 eV on Mn)", "starting_structure": "a calculated one from the Alexandria database"}, "values": {"mean_charges_e": {"Sr": 1.63, "Mn": 2.02, "Ga": 2.05, "O": -1.22}, "charges_of_unlike_sites_e": {"O1": -1.18, "O2": -1.24}, "mean_basin_volumes_Å3": {"Sr": 14.9, "Mn": 6.5, "Ga": 6.5, "O": 11.7}}, "ground_state": {"method": "r²SCAN+U", "program": "our DFT code", "energy_above_hull_meV_per_atom": 51, "magnetic_order": "ferromagnetic", "kind_of_order_is_decided_in_this_method": false}, "notes_on_the_results": {"notes": ["The remaining notes are on the crystal's structure and ground state.", "The magnetic order is undecided, since the lowest states are too close to rank with confidence.", "The ground state's Fermi level lies about 0.4 eV below a gap of about 0.4 eV, with 1 hole between them for every 15 atoms.", "The crystal comes out as a metal with its U, which suits insulators: a U favours moments, and an order of charges or orbitals that would open a gap can be missed."]}, "run_times": {"this_property": ["Our DFT code, r²SCAN+U single point with Bader charges (15 atoms, 486 k-points, spin-polarised): 30 s on 16 vCPUs (Intel Xeon)."]}}